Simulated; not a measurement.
{"formula": "C26H20FeN10O4S2", "space_group": "P-1", "property": "relaxed structure and formation energy", "method": {"name": "r²SCAN+rVV10", "program": "dft", "known_error": "On molecular and organic crystals with hydrogen in our tests, none with a Hubbard U, it put 14 formation energies 0.1 eV per atom below their measured enthalpies, and made volumes 5% too small, on average. Its competing phases and elements may have used any of our builds. Put on one zero, their energies agreed within 0.13 meV per atom in nine of ten, but about one magnetic run in fifty ended in another state."}, "notes": ["The hull is built from a list of measured and predicted phases of these elements, in the same method. Most of those were relaxed by a learned potential and then loosely by DFT, which in a few left the potential's cell as it was.", "In our tests the cohesive energies of 22 transition metals missed by 0.4 eV per atom on average, and a compound carries its elements' errors in proportion.", "The formation energy leaves out zero-point energy, which matters with so much hydrogen.", "The cohesive energy is relative to free atoms, and not to free molecules.", "An organic compound can lie far above the hull and still keep, since its bonds change only over high barriers.", "The groups are judged by their atoms' distances, and leave out bonds to metals.", "A label such as C1 counts that element's sites, in the structure's order.", "Our list of phases has no other structure of this formula, so none was compared.", "Without a U, the gap in r²SCAN+rVV10 of a compound with moments on an open d shell can be several times too narrow.", "r²SCAN+rVV10 can choose the wrong magnetic order, or give one to a crystal that really has none."], "caution": "Some of these results are doubtful; see the notes after them.", "structure": {"cell": {"a": 8.126, "b": 8.455, "c": 10.272, "alpha": 85.52, "beta": 76.73, "gamma": 78.51}, "sites": [["Fe", "1a", 0, 0, 0], ["C", "2i", 0.0581, 0.3752, 0.3165], ["C", "2i", 0.0647, 0.4501, 0.1894], ["C", "2i", 0.0745, 0.7158, 0.6238], ["C", "2i", 0.1428, 0.951, 0.2582], ["C", "2i", 0.1853, 0.3875, 0.3841], ["C", "2i", 0.2108, 0.861, 0.4749], ["C", "2i", 0.2234, 0.2153, 0.787], ["C", "2i", 0.2503, 0.9452, 0.3471], ["C", "2i", 0.3097, 0.5422, 0.1964], ["C", "2i", 0.3108, 0.0926, 0.1009], ["C", "2i", 0.3135, 0.4716, 0.3225], ["C", "2i", 0.3949, 0.0184, 0.3093], ["C", "2i", 0.4248, 0.0921, 0.1831], ["O", "2i", 0.0764, 0.781, 0.4989], ["O", "2i", 0.1873, 0.7821, 0.9399], ["N", "2i", 0.1412, 0.1275, 0.8552], ["N", "2i", 0.1706, 0.0239, 0.1371], ["N", "2i", 0.1873, 0.5321, 0.131], ["N", "2i", 0.1967, 0.7521, 0.6719], ["N", "2i", 0.2851, 0.8465, 0.5758], ["H", "2i", 0.0327, 0.5559, 0.8657], ["H", "2i", 0.0299, 0.8957, 0.2844], ["H", "2i", 0.1828, 0.6837, 0.9985], ["H", "2i", 0.2013, 0.7539, 0.8465], ["H", "2i", 0.1858, 0.3313, 0.4826], ["H", "2i", 0.3309, 0.1498, 0.0019], ["H", "2i", 0.4078, 0.61, 0.1457], ["H", "2i", 0.4159, 0.481, 0.3711], ["H", "2i", 0.4807, 0.0177, 0.3759], ["H", "2i", 0.4633, 0.852, 0.8526], ["S", "2i", 0.3361, 0.336, 0.6951]], "relaxed_in": "r²SCAN+rVV10", "before_relaxation": {"source": "a measured one from the Crystallography Open Database", "space_group": "P-1", "cell": {"a": 8.159, "b": 8.712, "c": 10.531, "alpha": 82.39, "beta": 77.49, "gamma": 80.06}, "sites": [["Fe", "1a", 0, 0, 0], ["C", "2i", 0.0604, 0.3765, 0.3106], ["C", "2i", 0.0626, 0.4562, 0.1877], ["C", "2i", 0.0725, 0.7171, 0.6293], ["C", "2i", 0.1455, 0.9444, 0.2603], ["C", "2i", 0.1887, 0.3863, 0.3738], ["C", "2i", 0.2093, 0.8599, 0.4781], ["C", "2i", 0.2262, 0.2173, 0.7806], ["C", "2i", 0.2496, 0.942, 0.3481], ["C", "2i", 0.3064, 0.5459, 0.1907], ["C", "2i", 0.3111, 0.0873, 0.1047], ["C", "2i", 0.3144, 0.4708, 0.3131], ["C", "2i", 0.3914, 0.017, 0.31], ["C", "2i", 0.4218, 0.0905, 0.1848], ["O", "2i", 0.0779, 0.776, 0.5026], ["O", "2i", 0.1678, 0.796, 0.9412], ["N", "2i", 0.1461, 0.1346, 0.8543], ["N", "2i", 0.1745, 0.016, 0.1394], ["N", "2i", 0.1837, 0.5398, 0.1276], ["N", "2i", 0.1871, 0.7604, 0.677], ["N", "2i", 0.278, 0.8545, 0.5771], ["H", "2i", 0.0247, 0.5491, 0.8548], ["H", "2i", 0.0506, 0.8936, 0.2868], ["H", "2i", 0.165, 0.713, 0.991], ["H", "2i", 0.189, 0.778, 0.8621], ["H", "2i", 0.1896, 0.3356, 0.4572], ["H", "2i", 0.3329, 0.1382, 0.0208], ["H", "2i", 0.3919, 0.6042, 0.1498], ["H", "2i", 0.4034, 0.4777, 0.3534], ["H", "2i", 0.4637, 0.0178, 0.3671], ["H", "2i", 0.4838, 0.8584, 0.8448], ["S", "2i", 0.3378, 0.3332, 0.6791]]}}, "values": {"formation_energy_eV_per_atom": -0.086, "energy_above_hull_meV_per_atom": 267, "cohesive_energy_eV_per_atom": 5.13, "band_gap_eV": 0.38, "gap_is_direct": false, "least_direct_gap_eV": 0.39, "density_g_per_cm3": 1.62, "volume_Å3_per_atom": 10.68, "magnetic_order": "ferromagnetic", "kind_of_order_is_decided_in_this_method": false, "net_moment_μB_per_formula_unit": 4.0, "covalent_groups_of_non_metals_per_formula_unit": {"C12H8N4O": 2, "CNS": 2, "H2O": 2}, "dimensions_of_bonding": 0, "is_polar": false, "nearest_neighbours_Å": {"O–H": 0.98, "C–H": 1.08, "C–N": 1.18, "C–O": 1.35, "C–C": 1.38, "C–S": 1.61, "Fe–N": 2.04}, "neighbours": {"Fe": "4 N (2 at 2.04 and 2 at 2.24 Å) and 2 O at 2.17 Å [FeN₄O₂ octahedron, angles 84 to 96°]", "C1 and C8": "3 C at 1.39 to 1.44 Å", "C2, C4, C9 and C10": "1 H at 1.08 to 1.09 Å, 1 N at 1.33 to 1.35 Å and 1 C at 1.39 to 1.40 Å (N–C–C 123°)", "C3 and C6": "1 N at 1.30 Å, 1 O at 1.35 to 1.36 Å and 1 C at 1.44 Å", "C5, C11, C12 and C13": "1 H at 1.08 Å and 2 C at 1.38 to 1.40 Å (C–C–C 118 to 119°)", "C7": "1 N at 1.18 Å and 1 S at 1.61 Å (N–C–S 179°)", "O1": "2 C at 1.35 and 1.36 Å (103° apart)", "O2": "2 H at 0.98 and 0.99 Å (110° apart) and 1 Fe at 2.17 Å", "N1": "1 C at 1.18 Å and 1 Fe at 2.04 Å (C–N–Fe 170°)", "N2": "2 C at 1.34 and 1.35 Å (117° apart) and 1 Fe at 2.24 Å", "N3": "2 C at 1.33 and 1.34 Å (118° apart)", "N4 and N5": "1 C at 1.30 Å and 1 N at 1.38 Å (C–N–N 106 to 107°)", "H1, H2, H5, H6, H7, H8, H9 and H10": "1 C at 1.08 to 1.09 Å", "H3 and H4": "1 O at 0.98 to 0.99 Å, facing 1 N at 1.80 Å (O–H···N 166 to 167°)", "S": "1 C at 1.61 Å"}, "lowest_mixture_of_other_formulas": [{"formula": "NH4CH2O2N", "space_group": "Ibam", "share_of_atoms": 0.349, "formation_energy_eV_per_atom": -0.731, "structure_is_from": "the Materials Project"}, {"formula": "C", "share_of_atoms": 0.339}, {"formula": "C3H6N6", "space_group": "P2_1/c", "share_of_atoms": 0.212, "formation_energy_eV_per_atom": -0.23}, {"formula": "NH4FeS2", "space_group": "C2/m", "share_of_atoms": 0.085, "formation_energy_eV_per_atom": -0.474, "structure_is_from": "our own calculations"}, {"formula": "FeS2", "space_group": "Pnnm", "share_of_atoms": 0.016, "formation_energy_eV_per_atom": -0.57, "structure_is_from": "the Materials Project"}], "energy_above_that_mixture_meV_per_atom": 267}, "measured": ["Measured at an unlisted temperature: a = 8.159 Å, b = 8.712 Å, c = 10.531 Å, α = 82.39°, β = 77.49° and γ = 80.06° (Acta Crystallographica E, 2005; COD 2205697). The relaxed volume is 6.1% smaller. In the measured cell, the relaxed fractional coordinates put every atom but H within 0.19 Å of its measured place, and every H within 0.29 Å. A measured place of H is often rough, above all where it was found with X-rays, which hardly see H and put it too near the atom that it is bonded to. One Fe atom's 2 nearest O in the measured crystal lie at a mean of 2.12 Å, and in the relaxed one the same atoms lie at a mean of 2.17 Å. Either the calculation or the measurement may be at fault, since published coordinates are often much less sure than the cell."], "notes_on_the_results": {"notes": ["DFT reaches this structure both by itself and after a learned potential has taken the relaxation's first steps. No distortion of lower symmetry was looked for, except any that an order of spins or orbitals brings, so the crystal may be unstable against one.", "Its volume ends 6% smaller than in the measured structure from which it began. The calculation leaves out thermal and zero-point expansion.", "The strongest bonds, judged by their lengths, form separate FeC₂₆O₄N₁₀H₂₀S₂ groups, and the shortest contact between those is N–H at 1.80 Å. Between atoms other than H it is O–N at 2.77 Å.", "The formation energy is relative to ferromagnetic bcc Fe, graphite, O₂ molecules, N₂ molecules, H₂ molecules and orthorhombic S₈.", "The FeS₂ in the mixture lies 7 meV per atom below its usual form, which is in space group Pa-3 (COD 7700358).", "The magnetic order is undecided, since the lowest states are too close to rank with confidence. The spins lie 8.1 Å or more apart and hardly couple, so they would be paramagnetic at all but the lowest temperatures.", "The band gap is indirect, from the zone-boundary point k = (0, 0.5, 0.5) to the zone-boundary point k = (0, 0, 0.5). Both edges of the gap belong to the minority spin. The least direct gap within one spin lies at the zone-boundary point k = (0.5, 0, 0.5). Here k is in the reciprocal axes of the conventional cell."]}, "run_times": {"relaxation_and_ground_state": ["The learned potential PET-OMat, first guess at the structure, which DFT may not use (63 atoms): 30 s on 4 vCPUs (AMD EPYC).", "r²SCAN+rVV10 single point, 20 runs: from 12 s (63 atoms, 18 k-points, light settings) to 3.4 min (63 atoms, 96 k-points, spin-polarised) on 16 vCPUs (Intel Xeon), summing to 21 min.", "r²SCAN+rVV10 relaxation, 13 runs: from 43 s (63 atoms, 80 k-points, 2 steps) to 6.9 min (63 atoms, 30 k-points, spin-polarised, 19 steps) on 16 vCPUs (Intel Xeon), summing to 38 min.", "r²SCAN+rVV10 single point with band energies, 2 runs (63 atoms, 80 k-points, spin-polarised): 3.3 min (bands at 53 k-points) and 4.8 min (bands at 145 k-points) on 16 vCPUs (Intel Xeon).", "Together these used 18 vCPU-hours."]}}